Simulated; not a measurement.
{"formula": "TiNBr", "space_group": "Pmmn", "property": "point defect", "of": {"defect": "C on N's site"}, "method": {"name": "r²SCAN+rVV10 supercell at one k-point, searched from several starting structures in PBEsol, relaxed in VASP, given its energies by single points in our DFT code, corrected for its size, and set against HSE06's band edges", "program": "VASP 6.6.1 for the supercells' structures, with our DFT code for their energies, our DFT code for the band edges and the permittivity, and pydefect 0.10.1 for the correction", "known_error": "Twenty-four acceptors' levels were 0.26 eV from measured ones on average, and mostly too deep; formation energies were 0.5 eV off for Schottky and Frenkel pairs, nearly all in halides, and a like calculation of neutral oxygen vacancies was 0.8 eV off. All those tests but the oxygen vacancies' had VASP's energies for the supercells, and not our DFT code's. The cells weren't relaxed again in our DFT code, which would usually change the energies only slightly."}, "notes": ["Charges from +3 to −1 were calculated, in a supercell of 48 atoms whose images lie 10.3 Å apart. There, at one mean-value k-point, away from Γ, VASP relaxed 15 defect structures with PBEsol, and then, with r²SCAN+rVV10, the best at each charge that the defect held. A relaxation stops, often at its first step in the second functional, once it is predicted to gain under 4 meV more in the first or 8 meV in the second, and that gain is counted. One that runs out of steps may have up to 50 meV left. The size correction (after Kumagai and Oba) uses a static permittivity of 5 to 78 by axis."], "caution": "Some of these results are doubtful; see the notes after them.", "structure": {"origin_choice": 2, "cell": {"a": 3.354, "b": 3.913, "c": 8.333}, "sites": [["Ti", "2a", 0.25, 0.25, 0.0903], ["N", "2b", 0.25, 0.75, 0.041], ["Br", "2b", 0.25, 0.75, 0.6718]], "relaxed_in": "r²SCAN+rVV10", "starting_structure": "a measured one from the Crystallography Open Database"}, "values": {"host_band_gap_eV": 1.6, "stable_charges": [3, -1], "further_charges_may_be_stable": true, "transition_levels": [{"charges": "+3/-1", "above_valence_band_eV": 0.92, "below_conduction_band_eV": 0.69}], "formation_energy_with_fermi_level_at_valence_band_top_eV": {"+3": -0.12, "+1": 2.17, "0": 3.53, "-1": 3.54}, "formation_energy_with_fermi_level_in_mid_gap_eV": null, "growth_for_these_energies": {"chemical_potentials_from_elements_at_0_K_eV": {"C": 0.0, "N": -0.86}, "in_equilibrium_with": ["elemental C", "solid TiBr₄ (structure by analogy)", "solid TiN from the Materials Project"]}}, "ground_state": {"method": "r²SCAN+rVV10", "program": "our DFT code", "energy_above_hull_meV_per_atom": 0, "magnetic_order": "none"}, "notes_on_the_results": {"notes": ["Aligned by the mean electrostatic potential, HSE06's valence-band top lies 0.35 eV below r²SCAN+rVV10's, and its conduction-band bottom 0.36 eV above r²SCAN+rVV10's, whose gap is 0.89 eV with the supercell's settings. Unless it is said below, a deep level stays put while those edges move, so its depth changes by that edge's shift.", "The formation energies and levels are from single points in our DFT code with r²SCAN+rVV10, at the same k-point, on the structures that VASP relaxed: the perfect cell's and the defect's at charges of +3, +2, +1, 0 and −1. The elements' energies are our DFT code's too, as the chemical potentials are. The structures, the spins, the orbitals that decide which states count and the trapped electron's binding are VASP's. So are r²SCAN's own gap and band edges above.", "The level (+3/−1) is where those two charges cross, but the charge +2 may be stable between them, since the search for a trapped electron found only one that has at most a quarter of its orbital on any one atom, and whose depth this method can't give. Such a carrier can still be a small polaron that one atom shares with its neighbours. By r²SCAN or r²SCAN+rVV10, with the self-interaction taken out, most that we examined had over two thirds of their orbital on seven atoms. Whatever that state's energy, the charges +3 and +1 cross 1.15 eV above the valence-band top and 0.46 eV below the conduction-band bottom. The charge of −1 may not be stable at all, since the state at a charge of +2 may lie lower.", "At a charge of −1, it has 4 Ti at 2.01 Å, where N had 4 Ti at 2.00 Å. At a charge of +3, it has 1 N at 1.29 Å and 2 Ti at 2.08 to 2.12 Å, where N had 4 Ti at 2.00 Å (of which 2 Ti are now 2.36 to 2.60 Å away), and lies 0.6 Å off the site, and one N atom has moved 0.8 Å towards the defect's site.", "By these energies the crystal can't form from Br₂ and N₂ at 1000 K and 1 bar (−1.08 eV for Br and −1.03 eV for N), so the growth that needs the least of those gases is taken, whether or not it is the best.", "These further numbers aren't settled. A state at a charge of +2 isn't counted, since a carrier might trap itself more deeply. If it is counted, then by r²SCAN+rVV10's own states, at +3, +2, +1, 0 and −1, (+3/−1) lies 0.69 eV below the conduction-band bottom, and the metastable (+3/+2) lies 0.53 eV below the conduction-band bottom. At a charge of +2 the search for a trapped electron found one that is bound by 0.52 eV, but only 25% of it lies on its leading atom. The distortion that traps the electron costs 0.49 eV, so that its light would peak at 0.60 eV.", "These numbers aren't settled, and are only for information. In mid-gap the formation energy came out at 2.28 eV.", "With the Fermi level less than 0.04 eV above the valence-band top its energy is below zero, so it would form until it had pushed the Fermi level back.", "No charge more positive than +3 was calculated, though it may reach one, so a level may be missing, and the formation energy too high. Only the nearest neighbours are listed, so longer bonds may be left out.", "The remaining notes are on the crystal's structure and ground state.", "At its size, the gap in r²SCAN+rVV10 is typically 20 to 40% too narrow, by our tests, and can be under half the real one."]}, "run_times": {"this_property": ["Our DFT code, r²SCAN single point, 2 runs (6 atoms): 5 s (336 k-points) and 7 s (80 k-points) on 4 vCPUs.", "Our DFT code, r²SCAN single point with band energies, 2 runs (6 atoms, 210 k-points): 4 s (bands at 12 k-points) and 13 s (bands at 219 k-points) on 4 vCPUs.", "Our DFT code, HSE06 single point (6 atoms, 128 k-points): 12 s on 16 vCPUs (Intel Xeon).", "Our DFT code, r²SCAN single point with band energies (6 atoms, 216 k-points, bands at 4 k-points): 7 s on 4 vCPUs (Intel Xeon).", "Our DFT code, r²SCAN DFPT Γ-point phonons, permittivity and Born charges with their ground state (6 atoms, 210 k-points, 1,666-point k-mesh for the density and further k-points of its own for the field's response): 2.3 min on 16 vCPUs (Intel Xeon).", "pydefect, finite-size charge corrections, 21 runs: 2 to 4 s each on 4 vCPUs (Intel Xeon), summing to 49 s.", "Our DFT code, r²SCAN+rVV10 single point, 6 runs (48 atoms, 1 k-point): from 19 s to 86 s (spin-polarised) on 4 vCPUs (Intel Xeon), summing to 5.0 min.", "Our DFT code, r²SCAN+rVV10 single point with band energies (6 atoms, 216 k-points, bands at 4 k-points): 7 s on 4 vCPUs (Intel Xeon).", "Its runs, timed or not, include those on the perfect crystal, and any on an element, but not those behind its hull of competing phases."]}}